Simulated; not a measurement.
{"step": "AlH2(CH3)* → AlH2* + CH3*", "face": "Al₃Ti(110)", "about": "Part of a network of reactions for the thermal atomic layer deposition of Al3Ti on itself. The slab was cut from the crystal at rev-vdW-DF2's lattice (a = 3.833, c = 8.610 Å), and is 8.1 Å thick, with its lowest 57% of atoms held and Al outermost. In rev-vdW-DF2 it had the lowest surface energy of 23 endings of 9 low-index faces that aren't polar, each in its smallest cell, at chemical potentials midway between those of the film's equilibria with its two neighbouring solids. In rev-vdW-DF2's tests of this slab with Cl, CO and an adatom, a finer k-mesh than the energies' moved an energy of adsorption by up to 0.03 eV (1.9%), a wider cell (where the site was the same) by 0.007 eV (0.5%), and more held layers by 0.07 eV (4.5%), where the percentages are of those energies' mean size.", "method": "Plane-wave PAW DFT in our DFT code. rev-vdW-DF2 made the structures and vibrations, from starts that learned potentials proposed, and r²SCAN+rVV10, optB88-vdW and RPBE are single points on those structures. optB88-vdW is close kin to rev-vdW-DF2, so their agreement shows little, and RPBE has no dispersion, so it binds large fragments too weakly. A star marks what is adsorbed. Each fragment is alone in its cell on a clean face, where a film that grows is crowded and rough. Energies are electronic, with no zero-point energy unless they say so. The slab is Al66Ti18, with its lowest 48 atoms held, in a cell of 1.40 nm² by 25 Å, with a dipole correction. Its k-mesh is 2×2 shifted for structures and 3×3 shifted for energies, which are extrapolated from a Gaussian smearing of 0.2 eV. Each energy had a search for lower electronic states. rev-vdW-DF2's also tested for a magnet, and the other methods have spin only where it found one. Wavenumbers are with the slab held still, so by the reduced mass the stretch of a bond to one of its atoms is too low, by up to about half where that atom is much the lighter. Reactants and products are each at their lowest found, and apart, from runs that aren't among those timed here. Free molecules and solids were relaxed in rev-vdW-DF2 too, in cells and meshes of their own, and each method has one cutoff for them and the slab. Atoms count as bonded within 1.22 times the sum of their covalent radii plus 0.1 Å, and hollows of different stacking aren't told apart.", "search": "The learned potential PET-MAD began 18 scans and 40 guesses with the bonds half made, and refined the lowest, which it also tried at 24 other places. Another learned potential climbed from 32 copies of the lowest tops. DFT tried 3 of the lowest paths, and a lower one may exist. Moves between sites and conformers are taken to be faster than the step. One calculator jumped between all these structures, which is the likely cause of any warning on its trajectory's energy.", "known_errors": ["Against 15 barriers of small molecules on Ru, Rh, Ir and NiAl, derived from measurements (three are those of functionals that match molecular beams, one of them RPBE), the mean absolute error was 0.41 eV (46% of the mean size) in rev-vdW-DF2, 0.50 (55%) in r²SCAN+rVV10, 0.35 (39%) in optB88-vdW and 0.16 (18%) in RPBE. On average rev-vdW-DF2 put the 7 from the gas 0.56 eV (77%) too low, the 5 splittings on the surface 0.29 eV (31%) too low and the 3 recombinations 0.28 eV (22%) too high. In rev-vdW-DF2, 29 differences between them of over 0.2 eV (0.87 on average) were 58% off, and 86% had the right sign. So rev-vdW-DF2 missed our pass mark (0.2 eV and 25%, with differences under 50% off and 85% right in sign). RPBE met it. Trends between faces are barely tested. No measured case had a halogen, a precursor or a large ligand, or was on Mo or a silicide.", "In all 26 whole reactions that were checked against tabulated enthalpies (of metal halides, carbonyls and RuO₄), all four methods put the way from the gaseous precursor to the film too far uphill, by a mean 1.6 to 1.9 eV a molecule (47% to 57% of the mean size). Their spread doesn't show this error, and how it's shared among the steps is unknown.", "A random 162 steps were searched again on PET-MAD alone, about three times as hard and from another seed. In rev-vdW-DF2 its top was over 0.1 eV lower (about 14% of a typical barrier) in 24, and that much higher in 11. Only 10 of the lower ones were converged saddles that lead to the products, and those were at most 0.5 eV lower.", "As a test of the program alone, VASP made r²SCAN+rVV10 single points on the same structures for 1099 steps of smaller fragments without spin. Its barriers differed from our DFT code's by a mean 0.004 eV (0.6% of their mean size), and by at most 0.03."], "outcome": "The top is a saddle that was converged on DFT's forces, with a negative curvature along its mode. DFT relaxations from its two sides gave the structures before and after it. Those could stop at 0.05 eV/Å, so either may be a shelf and no true minimum.", "top_above_the_reactants_eV": {"rev-vdW-DF2": 0.55, "r²SCAN+rVV10": 0.57, "optB88-vdW": 0.57, "RPBE": 0.63, "range": "0.08 eV, 14% of their mean size (0.02 eV without RPBE)"}, "top_above_the_free_molecule_eV": {"rev-vdW-DF2": -1.41, "r²SCAN+rVV10": -1.64, "optB88-vdW": -1.34, "RPBE": -0.87, "range": "0.77 eV, 59% of their mean size (0.30 eV without RPBE)", "signs": "agree"}, "reaction_energy_eV": {"rev-vdW-DF2": 0.55, "r²SCAN+rVV10": 0.65, "optB88-vdW": 0.54, "RPBE": 0.55, "range": "0.11 eV, 19% of their mean size (0.11 eV without RPBE)", "signs": "agree"}, "rates": {"about": "By transition-state theory, at kT/h over the highest in free energy of the top and the two sides, with no tunnelling, diffusion or count of equivalent paths. Where two fragments meet, a constant is per site, and is to be multiplied by both coverages. The adsorbate's atoms vibrate harmonically on a rigid slab, with imaginary modes and those under 50 cm⁻¹ raised to that, which understates the entropy of what is loosely bound.", "°C": [200, 300, 400], "forward": {"rev-vdW-DF2_zero_point_change_to_the_top_eV": -0.05, "rev-vdW-DF2_prefactor_over_the_top_at_300_°C_per_s": "3.4e+12", "log10_rate_constant_per_s": {"rev-vdW-DF2": [7.1, 8.1, 8.8], "r²SCAN+rVV10": [6.9, 7.9, 8.6], "optB88-vdW": [6.9, 7.9, 8.7], "RPBE": [6.3, 7.4, 8.2], "range": [0.8, 0.7, 0.6], "range_without_RPBE": [0.2, 0.2, 0.2]}}, "backward": {"rev-vdW-DF2_zero_point_change_to_the_top_eV": 0.0, "rev-vdW-DF2_prefactor_over_the_top_at_300_°C_per_s": "6.1e+11", "log10_rate_constant_per_s": {"rev-vdW-DF2": [11.7, 11.7, 11.7], "r²SCAN+rVV10": [12.6, 12.5, 12.3], "optB88-vdW": [11.4, 11.5, 11.5], "RPBE": [11.0, 11.1, 11.2], "range": [1.6, 1.4, 1.1], "range_without_RPBE": [1.2, 1.0, 0.8]}}, "from_the_gas": {"about": "Of an ideal gas that is trapped at every collision, and then either leaves or takes this step, on 15 sites a nm².", "collisions_per_site_and_s_at_10_Pa": [12000.0, 11000.0, 10000.0], "log10_chance_per_collision": {"rev-vdW-DF2": [0.0, 0.0, 0.0], "r²SCAN+rVV10": [0.0, 0.0, 0.0], "optB88-vdW": [0.0, 0.0, 0.0], "RPBE": [0.0, 0.0, 0.0], "range": [0.0, 0.0, 0.0], "range_without_RPBE": [0.0, 0.0, 0.0]}}}, "in_rev-vdW-DF2": {"apart": {"AlH2(CH3)*": "Al to 2 Al and 1 Ti; H to 1 Al (×2)", "AlH2*": "Al to 3 Al and 1 Ti; H to 1 Al", "CH3*": "C to 1 Al"}, "along_the_path": {"before": {"eV_against_the_top_on_the_structures_mesh": -0.01, "parting_Al1–C2_Å": 2.25, "bonded": "Al to 4 Al and 1 Ti; C to 1 Al; H to 1 Al"}, "top": {"eV_against_the_top_on_the_structures_mesh": 0.0, "parting_Al1–C2_Å": 2.27, "bonded": "Al to 4 Al and 1 Ti; C to 1 Al; H to 1 Al"}, "after": {"eV_against_the_top_on_the_structures_mesh": -0.06, "parting_Al1–C2_Å": 3.15, "bonded": "Al to 4 Al and 1 Ti; C to 1 Al; H to 1 Al"}}, "at_the_top": {"bonds_to_the_slab_Å": {"Al1–Al(s)": [2.67, 2.7, 3.04, 3.05], "Al1–Ti(s)": [2.74], "C2–Al(s)": [2.17], "H7–Al(s)": [1.76]}, "own_bonds_Å": {"Al1–C2": 2.27, "C2–H3": 1.1, "C2–H4": 1.1, "C2–H5": 1.1, "Al1–H6": 1.6, "Al1–H7": 1.82}, "bader_charge_e": -1.03, "bader_charges_e": {"Al1": 1.34, "C2": -0.89, "H3": 0.02, "H4": 0.03, "H5": 0.03, "H6": -0.7, "H7": -0.85}, "work_function_eV": {"clean": 4.3, "with_it": 4.35}, "d_band_centre_of_the_bonded_atoms_when_clean_eV": 1.23, "largest_move_of_a_slab_atom_Å": 0.2, "wavenumbers_cm-1": "82i 96 114 138 205 239 368 433 489 559 607 625 1046 1182 1265 1384 1390 1801 2907 2959 2996", "structure_Å": "Al1 0.00 0.00 1.39; C2 1.20 -1.69 2.32; H3 1.92 -0.98 2.77; H4 1.73 -2.66 2.35; H5 0.35 -1.82 3.01; H6 -1.02 0.20 2.61; H7 1.15 1.37 1.74; Ti(s) -0.27 -0.01 -1.34; Al(s) -1.63 -2.13 -0.07; Al(s) 1.15 2.10 0.14; Al(s) 1.13 -2.10 0.19; Al(s) -1.62 2.12 -0.06"}}, "notes": ["No barrier was sought between the gas and its adsorbed state.", "In r²SCAN+rVV10 the top lies below the reactants or the products, so the barrier is only the rise to the higher of those."], "run_times": ["a search for a fragment's poses with the learned potential PET-MAD (91 atoms): 225 s on 16 vCPUs (Intel Xeon).", "a search for a step's saddles with the learned potential PET-MAD (91 atoms): 852 s on 16 vCPUs (AMD EPYC).", "rev-vdW-DF2 search for a saddle and its ends in our DFT code, with the learned potential PET-MAD choosing the steps (91 atoms): 3,636 s on 16 vCPUs (Intel Xeon).", "rev-vdW-DF2 relaxation of a slab in our DFT code (84 atoms): 22 s on 16 vCPUs (AMD EPYC).", "rev-vdW-DF2 single point on a slab in our DFT code, with a search for lower electronic states, 3 runs (84 to 91 atoms): 16 to 353 s each on 16 vCPUs (AMD EPYC, Intel Xeon).", "r²SCAN+rVV10 single point on a slab in our DFT code, with a search for lower electronic states, 2 runs (84 to 91 atoms): 87 s each on 16 vCPUs (AMD EPYC).", "optB88-vdW single point on a slab in our DFT code, with a search for lower electronic states, 2 runs (84 to 91 atoms): 23 to 35 s each on 16 vCPUs (AMD EPYC).", "RPBE single point on a slab in our DFT code, with a search for lower electronic states, 2 runs (84 to 91 atoms): 21 to 25 s each on 16 vCPUs (AMD EPYC).", "searches for saddles and their ends with a learned potential, and not DFT (91 atoms): 11 s on one shared H100.", "rev-vdW-DF2 force constants of an adsorbate by finite differences in our DFT code, 2 runs (91 atoms): 171 to 1,278 s each on 16 vCPUs (AMD EPYC, Intel Xeon)."]}